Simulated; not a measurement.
{"material": "amorphous Si₆₆Ca₃₄ oxynitride with 52% N", "nominal_atomic_percent": {"Ca": 14.67, "N": 29.56, "O": 27.29, "Si": 28.48}, "how_its_cells_were_made": "The learned potential PET-MAD-S 1.6 cooled 6 melts of about 102 atoms (starting temperature 3500 to 4200 K) at 77 to 92 K/ps, with its pressure corrected to DFT's, to 45% of their starting temperature, and then to 300 K in a few ps. VASP, in r²SCAN+rVV10 without spin, then relaxed each glass's atoms and volume at 0 K. Springs kept the hot anions from pairing. So fast a quench leaves more disorder than a real glass has, and the composition may really crystallise or unmix.", "cell": "Number 2 of 6. One cell's values scatter about the glass's.", "atoms_in_the_cell": {"Ca": 15, "N": 30, "O": 28, "Si": 29}, "structure": {"method": "A learned potential's quench, last relaxed in r²SCAN+rVV10 by our DFT code.", "cubic_cell_side_angstrom": 11.114, "positions_angstrom": {"Ca": [[9.14, 1.48, 1.25], [10.76, 7.06, 4.0], [4.32, 7.11, 0.47], [10.22, 10.39, 5.46], [8.31, 5.84, 1.36], [0.5, 5.87, 9.27], [3.44, 0.26, 10.3], [1.3, 9.73, 2.59], [2.4, 3.91, 1.71], [3.51, 1.58, 4.34], [7.45, 1.46, 4.78], [2.1, 9.68, 6.72], [3.74, 5.24, 7.39], [3.16, 7.1, 3.88], [6.89, 7.48, 9.09]], "N": [[7.8, 1.36, 10.05], [4.01, 5.55, 2.21], [10.53, 6.24, 6.31], [1.66, 10.39, 0.38], [8.77, 10.18, 8.44], [4.94, 2.9, 2.08], [9.7, 7.48, 8.69], [1.56, 3.2, 3.88], [8.71, 3.76, 6.24], [5.58, 10.86, 9.19], [10.13, 10.49, 1.38], [9.94, 1.76, 8.01], [4.31, 1.86, 7.66], [11.09, 9.27, 10.04], [3.31, 2.75, 10.91], [1.78, 1.82, 8.68], [8.9, 3.77, 0.14], [5.12, 0.27, 3.32], [10.18, 4.73, 3.9], [0.19, 5.41, 0.61], [2.88, 9.23, 9.23], [1.95, 7.05, 7.81], [5.47, 1.03, 0.5], [7.75, 6.17, 7.26], [11.02, 2.9, 1.73], [10.47, 0.77, 10.17], [0.13, 3.59, 6.27], [0.44, 3.33, 10.1], [2.05, 5.56, 5.46], [5.19, 8.86, 1.89]], "O": [[5.41, 8.88, 4.66], [7.13, 10.05, 0.17], [5.95, 4.16, 7.13], [2.77, 3.23, 6.34], [1.36, 7.29, 2.49], [1.67, 7.53, 11.07], [2.52, 4.59, 9.03], [1.24, 8.07, 5.32], [6.57, 8.88, 7.2], [10.2, 7.67, 1.44], [4.83, 10.67, 6.54], [3.18, 9.52, 3.65], [8.94, 8.43, 6.31], [6.63, 1.5, 7.13], [9.8, 1.48, 5.2], [2.19, 0.72, 6.13], [0.04, 9.67, 7.39], [7.86, 3.86, 8.79], [5.36, 2.63, 5.1], [7.94, 10.67, 5.77], [6.75, 7.39, 0.26], [6.14, 3.5, 10.72], [4.49, 6.94, 9.11], [4.07, 8.21, 6.86], [8.0, 8.69, 2.19], [6.79, 4.97, 2.66], [10.25, 9.17, 3.58], [7.37, 1.53, 2.52]], "Si": [[5.4, 0.52, 7.77], [5.27, 9.13, 6.24], [0.58, 6.93, 1.11], [7.61, 4.53, 7.34], [6.7, 8.78, 1.16], [5.5, 2.66, 6.68], [10.07, 4.7, 5.62], [8.01, 9.63, 6.95], [9.2, 7.0, 7.17], [5.81, 1.3, 2.22], [1.59, 3.94, 5.43], [6.51, 0.23, 10.49], [4.77, 9.74, 3.28], [3.34, 7.84, 8.41], [9.57, 9.12, 2.1], [1.21, 6.76, 6.32], [0.11, 1.93, 9.16], [9.93, 2.47, 6.46], [5.3, 4.56, 2.44], [11.08, 10.59, 0.01], [4.9, 2.67, 0.32], [2.66, 1.81, 7.21], [9.08, 0.65, 9.07], [10.24, 9.08, 8.61], [1.64, 9.07, 10.36], [10.61, 3.88, 0.38], [2.18, 3.22, 9.74], [0.02, 3.51, 3.25], [7.71, 3.15, 10.23]]}}, "density": {"method": "The volume that VASP's r²SCAN+rVV10 gave after the learned potential's quench.", "known_error": "It was 4% from the measured density (root mean square) in 45 oxide glasses and dense films.", "g_per_cm3": 2.76}, "thermal_conductivity": {"method": "Calculated by the harmonic theory of Allen and Feldman, in r²SCAN+rVV10 without spin, by our plane-wave PAW DFT code. That relaxed the cell's atoms again at its volume, to 0.003 eV/Å, and found its force constants by perturbation theory, at 500 eV and Γ. They were interpolated to 4×4×4 wavevectors, with the long-ranged forces of the Born charges. A mode's diffusivity sums its couplings to the others by the heat flux, and we gave that sum's delta function a Gaussian's standard deviation of 1.4 meV, which is four spacings of the lower half of the modes. The modes have Bose–Einstein statistics, and the structure is frozen at every temperature. Anharmonicity, the long free paths of sound waves, any electrons' heat and a film's interfaces are left out.", "known_error": "It usually reads low, and it failed its check on films. For about 55 bulk oxide glasses at room temperature, it gave a median 0.8 of the measured value, and 0.65 to 1.1 for eight in ten. About a quarter of those were measured as diffusivities, which we multiplied by our own heat capacities. For 19 oxide and nitride films the median was 0.8 too, but that range was 0.5 to 1.6, and it predicted the changes between one laboratory's films no better than assuming none. In–Zn and In–Ga–Zn oxides read 0.45 to 0.75, and no oxide of Hf or Zr could be checked. Other temperatures are nearly unchecked, and the cold values can be much lower still, as Si₃N₄'s was at 100 K.", "at_300_k_w_per_m_k": 0.893, "along_x_y_and_z_at_300_k_w_per_m_k": [0.904, 0.916, 0.858], "by_temperature_w_per_m_k": {"100 K": 0.419, "150 K": 0.604, "200 K": 0.733, "250 K": 0.825, "300 K": 0.893, "400 K": 0.983, "500 K": 1.04, "600 K": 1.07}}, "dielectric_response": {"method": "Perturbation theory in r²SCAN+rVV10 by our DFT code, on a shifted 2×2×2 mesh, with the ions' part from the harmonic modes at Γ. One soft mode can dominate that part in a cell.", "known_error": "These weren't themselves checked against measurements. In 356 oxide cells both constants were a median 2% above those of a method in VASP, whose static constant erred by about 25% against measured oxides. That one was 1.6 to 1.8 times too high for five of nine films with much La or Zr, and only 0.4 to 0.6 of the four highest measured constants, those of Nb₂O₅, SrTa₂O₆, LaLuO₃ and a bismuth borate.", "electronic_dielectric_constant": 3.24, "static_dielectric_constant": 8.74, "mean_born_charges_e": {"Ca": 2.35, "N": -2.28, "O": -1.95, "Si": 3.02}}, "run_times": ["r²SCAN+rVV10 relaxation, perturbation theory with a field and Allen–Feldman sums in our DFT code (102 atoms): 457 s on 16 vCPUs (AMD EPYC)."]}